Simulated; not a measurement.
{"formula": "Cd4SeS3", "space_group": "R3m", "property": "Seebeck coefficient against doping and temperature", "of": {"carriers": "electrons"}, "method": {"name": "Boltzmann equation at a constant relaxation time, on HSE06's bands with spin–orbit coupling, as our own script fitted them to its levels and r²SCAN's", "program": "The DFT code and BoltzTraP2 26.3.1", "known_error": "In our only tests with gaps over 1 eV in r²SCAN, on three oxides and TiCoSb, whose gaps reach 2.2 eV, it fell short of all 14 measured coefficients, typically by a third. Our checks add no k-points between the lines that a note describes, so a value can occasionally be off by several times what they show, above all where many bands cross near an edge, as in a supercell."}, "notes": ["Each mass is that of one parabolic band with as many electrons and the same conductivity or Seebeck coefficient.", "The values without an axis are for grains of all orientations side by side.", "While one sign of carrier conducts, the coefficient depends on how the relaxation time changes with energy, and not on its length. The second set of values has scattering in proportion to the density of states, which in doped crystals missed measurements by more, nearly always falling short, and sometimes had the wrong sign.", "The highest power factor is sought among the dopings of 10¹⁷ to 10²¹ per cm³ that give the coefficient the carriers' own sign, and leave the Fermi level within 0.5 eV of the gap.", "Doping only moves the Fermi level in the static crystal's bands, which is crude at 10²¹ per cm³. Phonon drag and polarons are left out, and whether the crystal can be so doped or so heated isn't calculated.", "The remaining notes are on the crystal's structure and ground state.", "The gap in r²SCAN+rVV10 is typically 20 to 30% too narrow, by our tests."], "caution": "Some of these results are doubtful; see the notes after them.", "structure": {"cell": {"a": 4.179, "c": 40.993}, "sites": [["Cd", "3a", 0, 0, 0], ["Cd", "3a", 0, 0, 0.2447], ["Cd", "3a", 0, 0, 0.4964], ["Cd", "3a", 0, 0, 0.7481], ["Se", "3a", 0, 0, 0.3091], ["S", "3a", 0, 0, 0.0617], ["S", "3a", 0, 0, 0.5582], ["S", "3a", 0, 0, 0.8099]], "relaxed_in": "r²SCAN+rVV10", "starting_structure": "a calculated one from the Alexandria database"}, "values": {"net_doping_per_cm3": [1e+18, 1e+19, 1e+20, 1e+21], "seebeck_coefficient_microvolt_per_K": {"300 K": [-258, -97, -26, null], "600 K": [-349, -166, -52, null], "900 K": [-404, -215, -76, null]}, "seebeck_coefficient_with_scattering_by_density_of_states_microvolt_per_K": {"300 K": [-212, -62, -9, null], "600 K": [-296, -118, -20, null], "900 K": [-347, -160, -32, null]}, "seebeck_coefficient_by_axis_microvolt_per_K": {"a": {"300 K": [-258, -97, -26, null], "600 K": [-349, -166, -52, null], "900 K": [-404, -215, -76, null]}, "c": {"300 K": [-258, -97, -26, null], "600 K": [-349, -166, -52, null], "900 K": [-405, -216, -76, null]}}, "conductivity_over_relaxation_time_1e18_per_ohm_m_s": {"300 K": [0.17, 1.6, 12, null], "600 K": [0.16, 1.5, 12, null], "900 K": [0.15, 1.4, 12, null]}, "conductivity_over_relaxation_time_by_axis_1e18_per_ohm_m_s": {"a": {"300 K": [0.17, 1.6, 12, null], "600 K": [0.16, 1.5, 12, null], "900 K": [0.15, 1.4, 12, null]}, "c": {"300 K": [0.17, 1.6, 12, null], "600 K": [0.16, 1.5, 12, null], "900 K": [0.15, 1.5, 12, null]}}, "undoped_seebeck_coefficient_microvolt_per_K": {"900 K": -659}, "undoped_seebeck_coefficient_with_scattering_by_density_of_states_microvolt_per_K": {"900 K": -901}, "undoped_seebeck_coefficient_by_axis_microvolt_per_K": {"a": {"900 K": -532}, "c": {"900 K": -980}}, "undoped_conductivity_over_relaxation_time_1e18_per_ohm_m_s": {"900 K": 0.00019}, "undoped_conductivity_over_relaxation_time_by_axis_1e18_per_ohm_m_s": {"a": {"900 K": 0.00021}, "c": {"900 K": 0.00016}}, "undoped_carriers_of_each_sign_per_cm3": {"900 K": 1100000000000000.0}, "fermi_level_above_the_conduction_band_bottom_eV": {"300 K": [-0.01, 0.1, 0.41, null], "600 K": [-0.08, 0.07, 0.4, null], "900 K": [-0.17, 0.03, 0.39, null]}, "conductivity_mass_in_electron_masses": {"300 K": [0.16, 0.18, 0.23, null], "600 K": [0.18, 0.18, 0.23, null], "900 K": [0.19, 0.19, 0.24, null]}, "seebeck_mass_in_electron_masses": {"300 K": [0.16, 0.16, 0.19, null], "600 K": [0.16, 0.16, 0.19, null], "900 K": [0.17, 0.17, 0.19, null]}, "highest_power_factor_over_relaxation_time_1e10_W_per_m_K2_s": {"300 K": 1.6, "600 K": 4.3, "900 K": 7.8}, "doping_at_that_power_factor_per_cm3": {"300 K": 6e+18, "600 K": 2e+19, "900 K": 3e+19}, "seebeck_coefficient_at_that_power_factor_microvolt_per_K": {"300 K": -131, "600 K": -135, "900 K": -135}, "gap_of_these_bands_eV": 1.6}, "ground_state": {"method": "r²SCAN+rVV10", "program": "dft", "energy_above_hull_meV_per_atom": 7, "magnetic_order": "none"}, "notes_on_the_results": {"notes": ["The bands are r²SCAN's, corrected by a fit to HSE06's own levels at 38 k-points. Near the edges the fit misses a point that is left out of it by about 1 meV, on average.", "The bands have a gap of 1.60 eV, against a gap of 1.11 eV in r²SCAN with spin–orbit coupling.", "The sums count the calculated bands' states within 1.2 eV of the band edges, with BoltzTraP2's limit on the Fermi function's argument (fd._FD_XMAX) set to 60. For the second set, our script finds the mean squared velocity at each energy in bins of 0.005 meV, on up to eight randomly shifted k-meshes.", "BoltzTraP2 interpolated the bands from 414 k-points that symmetry leaves distinct, and misses further points near the edges by about 1 meV. The crystal's lattice planes lie up to 13.7 Å apart, so each k-point near a band edge was put on a line of 16 across the zone, at right angles to those planes. As a check, the sums were repeated with lines of half as many, and with a Fourier series that is smoother from one line to the next, each time with other random shifts. That changes the given tables of Seebeck coefficients and conductivities by 3% or less, with a coefficient's size taken as at least 86 μV/K and at most 500.", "The undoped values hang on the gap, and the coefficient above all on the assumption that electrons and holes have the same relaxation time. At 900 K they hold only for a perfect crystal, since a real one's defects can outnumber so few carriers. At 300 and 600 K so few carriers cross the gap that they aren't given.", "A null Seebeck coefficient at one doping is where the Fermi level would lie over 0.5 eV beyond the gap, which wasn't calculated.", "The remaining notes are on the crystal's structure and ground state.", "Another structure of this formula, one from Alexandria in space group Pmn2_1, lies 5 meV per atom below the crystal."]}, "run_times": {"this_property": ["r²SCAN single point, 2 runs (8 atoms): 6 s (64 k-points) and 13 s (196 k-points) on 4 vCPUs (AMD EPYC).", "r²SCAN single point with band energies, 2 runs (8 atoms, 64 k-points): 8 s (bands at 7 k-points) and 15 s (bands at 41 k-points) on 4 vCPUs (AMD EPYC).", "r²SCAN+SOC single point with band energies, 6 runs (8 atoms, 64 k-points): from 16 s (bands at 24 k-points) to 46 s (bands at 116 k-points) on 16 vCPUs, summing to 3.3 min.", "r²SCAN+SOC single point with band energies, 2 runs (8 atoms, 64 k-points): 19 s (bands at 4 k-points) and 27 s (bands at 3 k-points) on 4 vCPUs (AMD EPYC).", "Gaussian-process model of a hybrid's correction to the bands, 3 runs: 2 s each on 4 vCPUs (AMD EPYC), summing to 6 s.", "HSE06+SOC single point with band energies, 2 runs (8 atoms, 16 k-points, light settings): 2.5 min (bands at 15 k-points) and 3.5 min (bands at 19 k-points) on 16 vCPUs (AMD EPYC).", "BoltzTraP2, band interpolation and Boltzmann transport, 3 runs (8 atoms): from 16 s to 22 s (both of those: 20 bands, 414 irreducible k-points) on 4 vCPUs (AMD EPYC), summing to 55 s.", "Together these used 2.6 vCPU-hours."]}}